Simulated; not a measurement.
{"formula": "C17H16O", "space_group": "P2_1", "property": "Bader charges", "method": {"name": "r²SCAN+rVV10, with Bader's analysis of the density", "program": "our DFT code", "known_error": "In our tests on over 100 crystals, our DFT code's and VASP's mean charges of an element differed by 0.01 e in the median, and by about 0.3 e at most, in perchlorates, where our DFT code's match a calculation with all the electrons."}, "notes": ["Sites are numbered by element in the order of the structure's list, and are given only where an element's atoms differ by 0.05 e or more.", "A Bader charge is not an oxidation state: in a salt it's usually smaller, and in an alloy it also counts how the atoms share the space.", "Our own script averages the atoms' charges, and gives any maximum of the density on a bond between two like atoms of a non-metal or metalloid to those atoms.", "The remaining notes are on the crystal's structure and ground state.", "In a crystal of molecules, the gap in r²SCAN+rVV10 was typically 35 to 45% narrower than by G₀W₀ in our tests."], "values": {"mean_charges_e": {"C": 0.02, "H": 0.05, "O": -1.17}, "charges_of_unlike_sites_e": {"C1": -0.06, "C2": 0.06, "C3": -0.04, "C4": -0.04, "C5": -0.07, "C6": -0.05, "C7": -0.03, "C8": -0.05, "C9": -0.01, "C10": 0.46, "C11": -0.04, "C12": -0.06, "C13": -0.06, "C14": -0.05, "C15": 0.48, "C16": -0.03, "C17": -0.01, "H1": 0.06, "H2": 0.07, "H3": 0.03, "H4": 0.06, "H5": 0.03, "H6": 0.06, "H7": 0.07, "H8": 0.03, "H9": 0.05, "H10": 0.04, "H11": 0.04, "H12": 0.03, "H13": 0.04, "H14": 0.08, "H15": 0.03, "H16": 0.05}, "mean_basin_volumes_Å3": {"C": 10.1, "H": 6.4, "O": 14.0}}, "structure": {"cell": {"a": 5.998, "b": 7.289, "c": 13.324, "beta": 95.98}, "sites": [["C", "2a", 0.0177, 0, 0.4274], ["C", "2a", 0.076, 0.7451, 0.2508], ["C", "2a", 0.0766, 0.8375, 0.0281], ["C", "2a", 0.1206, 0.8354, 0.9276], ["C", "2a", 0.1438, 0.2871, 0.7082], ["C", "2a", 0.1638, 0.3991, 0.6299], ["C", "2a", 0.1824, 0.9154, 0.2101], ["C", "2a", 0.215, 0.0801, 0.3775], ["C", "2a", 0.2271, 0.9149, 0.1036], ["C", "2a", 0.2411, 0.8174, 0.7304], ["C", "2a", 0.2409, 0.0606, 0.2702], ["C", "2a", 0.2417, 0.6579, 0.3299], ["C", "2a", 0.2517, 0.9191, 0.4519], ["C", "2a", 0.3142, 0.7374, 0.4179], ["C", "2a", 0.3206, 0.9102, 0.9013], ["C", "2a", 0.4252, 0.9916, 0.0744], ["C", "2a", 0.4719, 0.9904, 0.9751], ["H", "2a", 0.0005, 0.7727, 0.8717], ["H", "2a", 0.0325, 0.5848, 0.5121], ["H", "2a", 0.0438, 0.6478, 0.1889], ["H", "2a", 0.0801, 0.2783, 0.9532], ["H", "2a", 0.0858, 0.8946, 0.712], ["H", "2a", 0.201, 0.6781, 0.7529], ["H", "2a", 0.2939, 0.2233, 0.7454], ["H", "2a", 0.2704, 0.2112, 0.4098], ["H", "2a", 0.3307, 0.4223, 0.6075], ["H", "2a", 0.3083, 0.5244, 0.3122], ["H", "2a", 0.3152, 0.1783, 0.2361], ["H", "2a", 0.3325, 0.8108, 0.6641], ["H", "2a", 0.3286, 0.9586, 0.5259], ["H", "2a", 0.3725, 0.5468, 0.0461], ["H", "2a", 0.4337, 0.6636, 0.4697], ["H", "2a", 0.4519, 0.5473, 0.8683], ["O", "2a", 0.3857, 0.907, 0.8063]], "relaxed_in": "r²SCAN+rVV10", "starting_structure": "a measured one from the Crystallography Open Database"}, "ground_state": {"method": "r²SCAN+rVV10", "program": "our DFT code", "energy_above_hull_meV_per_atom": 230, "magnetic_order": "none"}, "notes_on_the_results": {"notes": ["The remaining notes are on the crystal's structure and ground state.", "Its volume ends 5% smaller than in the measured structure from which it began. The calculation leaves out thermal and zero-point expansion."]}, "run_times": {"this_property": ["Our DFT code, r²SCAN+rVV10 single point with Bader charges (68 atoms, 72 k-points): 33 s on 16 vCPUs (AMD EPYC)."]}}